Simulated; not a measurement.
{"material": "amorphous Sb₂₁Ge₁₂Se₅₀Te₁₇", "family": "selector and phase-change alloys", "design": {"base": "Se", "second": "Te", "second_percent": 17, "third": "Ge", "third_percent": 12, "fourth": "Sb", "fourth_percent": 21}, "nominal_atomic_percent": {"Ge": 12.0, "Sb": 21.0, "Se": 50.0, "Te": 17.0}, "method": "One cell of this glass, which learned potentials quenched from the melt and DFT then relaxed. One cell's values scatter about the glass's. The melts were cooled under a load, which was chosen to bring six trial glasses near their measured densities. So fast a quench leaves more disorder than a real glass has, and the composition may really crystallise or unmix. VASP then calculated the cells in r²SCAN+rVV10 at one k-point, without spin. A cell counts as relaxed if no force is over 0.15 eV/Å. A learned potential proposes how the ions follow a strain or a field, and directions in which it slides are pinned. That can leave one cell's modulus a fifth too high. The moduli are Voigt's averages, an upper bound. Neighbours are counted within 0.4 Å of the sum of their covalent radii but not across four-membered rings, and their means are over the atoms. The mean bond length averages each kind of bond's median. The formation energy is from the elements' crystals and molecules, whose runs had their own cutoff and k-meshes, with no correction. The electrons' responses are plain r²SCAN's. The spectrum is of independent electrons on a finer mesh, with the empty bands raised by HSE06's shift. Tauc's line is fitted where α is 100,000 to 400,000 per cm. The index is at 1550 nm, from that spectrum alone. The index leaves out the defects' absorption, below the Tauc gap or under 0.25 eV in r²SCAN. A nearly gapless cell's index can be a fifth from the others'.", "check_against_measurements": {"summary": "Against measurements on chalcogenide films and glasses, this method's mean error, and its root-mean-square error in a change, were: density 3% low and 4% (32 cases, and 1 with no value); Young's modulus 14% low and 20% (32 cases); index 7% high and 11% (18 cases); dielectric constant κ 4% high and 24% (8 cases, and 2 with no value); Tauc gap 22% low and 29% (27 cases). Over amorphous materials of all sorts, they were 1% high and 2% for 50 bond lengths, and 1% high and 13% for 53 coordination numbers. Between like materials the Tauc gap did no better than predicting no change. There were too few cases to judge dielectric constant κ. No formation energy or thermal conductivity was compared.", "properties": {"density": {"bar": "met", "least_change_taken_as_resolved": "10%"}, "Young's modulus": {"bar": "missed, with an error in a change of 20%, against a bar of 13% and 44% for predicting no change", "least_change_taken_as_resolved": "22%"}, "refractive index": {"bar": "missed, with an error in a change of 11%, against a bar of 3.5% and 22% for predicting no change", "least_change_taken_as_resolved": "13%"}, "mean bond length": {"bar": "missed, with an error in a change of 2.7% among films, against a bar of 2% and 22% for predicting no change", "least_change_taken_as_resolved": "4%"}, "mean coordination number": {"bar": "missed, with an error in a change of 13% (15% among films), against a bar of 10% and 69% for predicting no change", "least_change_taken_as_resolved": "17%"}}, "failed": {"Tauc gap, between like materials": "an error in a change of 29%, against a bar of 9% and 24% for predicting no change"}}, "atoms_in_the_cell": {"Ge": 12, "Sb": 20, "Se": 49, "Te": 17}, "density_g_per_cm3": 5.011, "youngs_modulus_gpa": 19.441, "mean_coordination": 2.531, "mean_bond_length_angstrom": 2.574, "formation_energy_ev_per_atom": -0.126, "static_dielectric_constant": 20.026, "refractive_index": 3.2, "tauc_gap_ev": 1.205, "bulk_modulus_gpa": 14.256, "shear_modulus_gpa": 7.638, "electronic_dielectric_constant": 11.305, "hse06_gap_between_levels_at_gamma_ev": 0.686, "failures": [], "structure_from_the_learned_potential": {"cubic_cell_side_angstrom": 14.446, "positions_angstrom": {"Ge": [[10.53, 9.566, 5.139], [8.462, 5.121, 7.217], [8.764, 3.818, 9.884], [9.301, 1.687, 11.031], [6.299, 7.864, 8.44], [4.17, 0.344, 10.258], [8.671, 12.499, 11.015], [3.384, 12.084, 9.08], [11.705, 8.918, 12.416], [7.641, 9.683, 11.402], [9.133, 2.752, 4.453], [4.691, 11.752, 1.46]], "Sb": [[0.19, 1.863, 0.014], [1.175, 3.836, 4.586], [1.288, 9.506, 11.131], [11.594, 0.19, 4.674], [4.958, 3.782, 2.881], [12.801, 6.727, 4.256], [7.31, 4.568, 13.045], [11.513, 12.948, 8.375], [7.241, 10.748, 4.605], [3.963, 2.795, 13.187], [3.327, 8.785, 0.677], [6.87, 0.302, 3.633], [3.048, 1.376, 6.491], [13.16, 12.8, 1.768], [10.528, 9.734, 1.509], [12.741, 7.189, 9.631], [7.958, 12.137, 0.621], [0.135, 11.408, 8.572], [11.264, 0.188, 13.401], [3.698, 8.253, 6.3]], "Se": [[8.938, 8.626, 3.688], [0.855, 7.681, 9.359], [2.098, 12.392, 7.12], [12.701, 6.76, 12.209], [9.042, 5.621, 11.34], [4.587, 6.357, 7.892], [8.573, 12.681, 3.263], [5.401, 13.294, 8.859], [3.323, 11.221, 14.07], [2.425, 13.28, 10.9], [6.1, 7.994, 10.825], [8.494, 7.464, 7.654], [12.071, 10.482, 3.541], [9.26, 11.167, 6.342], [11.413, 7.284, 1.054], [5.66, 9.826, 7.203], [11.524, 2.816, 4.584], [12.708, 10.058, 14.266], [4.869, 7.483, 4.137], [5.369, 0.803, 12.217], [5.797, 2.852, 0.61], [8.536, 2.207, 2.274], [8.606, 10.65, 9.488], [5.836, 13.738, 0.869], [0.518, 1.88, 6.219], [6.475, 10.136, 1.461], [3.546, 9.869, 9.845], [11.829, 0.76, 7.199], [8.693, 1.137, 13.223], [12.111, 9.793, 10.287], [14.376, 5.674, 6.092], [3.14, 1.848, 3.1], [6.706, 11.775, 12.264], [6.284, 6.754, 14.045], [8.577, 14.396, 9.576], [5.366, 12.876, 5.181], [3.572, 3.874, 5.795], [6.824, 3.981, 8.499], [10.601, 12.226, 12.278], [10.393, 4.119, 8.163], [11.65, 7.905, 6.389], [14.032, 14.372, 3.676], [10.892, 14.032, 1.484], [11.722, 2.047, 10.978], [12.887, 11.51, 6.665], [13.654, 13.475, 9.785], [8.141, 1.107, 5.836], [5.203, 4.493, 11.534], [8.419, 4.991, 4.872]], "Te": [[7.293, 6.376, 1.909], [13.284, 4.003, 2.242], [0.948, 4.922, 0.646], [1.017, 1.844, 11.741], [1.157, 9.998, 2.125], [0.766, 4.568, 11.381], [0.754, 8.266, 4.265], [2.463, 7.52, 12.811], [3.369, 2.468, 9.066], [3.01, 5.968, 2.606], [13.932, 4.302, 9.026], [3.42, 11.734, 3.758], [12.018, 3.145, 13.363], [2.66, 0.522, 0.985], [9.755, 5.237, 1.388], [9.19, 8.519, 13.152], [14.207, 13.554, 13.626]]}}, "structure_relaxed_by_dft": {"cubic_cell_side_angstrom": 14.576, "positions_angstrom": {"Ge": [[10.575, 9.831, 4.966], [8.503, 5.25, 7.222], [8.881, 3.862, 9.918], [9.317, 1.669, 10.964], [6.319, 7.93, 8.493], [4.324, 0.157, 10.368], [8.702, 12.653, 11.012], [3.432, 11.969, 9.368], [11.842, 9.156, 12.675], [7.852, 9.698, 11.504], [9.091, 2.883, 4.416], [4.598, 11.817, 1.603]], "Sb": [[0.366, 1.854, 14.072], [0.872, 3.555, 5.218], [1.297, 9.466, 11.507], [11.565, 0.445, 4.335], [4.852, 3.588, 2.919], [12.561, 6.64, 4.261], [7.547, 4.669, 13.282], [11.625, 13.156, 8.313], [7.346, 11.007, 4.611], [4.124, 2.85, 13.178], [3.377, 8.642, 0.953], [6.832, 0.437, 3.579], [3.162, 1.063, 6.527], [13.857, 13.138, 1.612], [10.974, 10.687, 1.428], [12.742, 7.486, 9.868], [7.833, 12.251, 0.502], [0.158, 11.563, 8.887], [11.301, 0.361, 13.344], [3.669, 8.249, 6.351]], "Se": [[8.932, 9.139, 3.462], [0.754, 7.81, 9.567], [2.186, 12.313, 7.371], [12.9, 7.031, 12.439], [9.316, 5.552, 11.478], [4.571, 6.414, 8.013], [8.498, 12.966, 3.184], [5.499, 13.082, 9.092], [2.909, 11.142, 0.065], [2.496, 13.341, 11.089], [6.354, 7.974, 10.91], [8.483, 7.611, 7.551], [12.333, 10.847, 3.672], [9.361, 11.319, 6.36], [11.696, 7.58, 1.945], [5.553, 9.852, 7.262], [11.479, 3.057, 4.557], [13.059, 10.218, 14.437], [4.928, 7.43, 4.208], [5.448, 0.754, 12.336], [5.819, 2.86, 0.589], [8.698, 2.14, 2.244], [8.758, 10.728, 9.577], [5.689, 13.77, 0.793], [0.572, 1.453, 6.657], [6.396, 10.238, 1.363], [3.562, 9.791, 10.261], [11.841, 0.742, 6.898], [8.739, 1.299, 13.229], [12.212, 10.034, 10.517], [0.065, 5.431, 6.96], [2.854, 1.847, 2.948], [6.819, 11.778, 12.34], [6.525, 6.923, 14.175], [8.373, 14.52, 9.588], [5.456, 13.2, 5.349], [3.442, 3.62, 5.746], [6.913, 4.167, 8.595], [10.687, 12.559, 12.257], [10.43, 4.144, 8.088], [11.44, 7.976, 6.185], [13.943, 0.724, 3.056], [11.276, 13.374, 1.336], [11.689, 1.637, 10.972], [13.045, 11.421, 6.959], [13.757, 13.785, 9.7], [8.04, 1.25, 5.791], [5.543, 4.457, 11.633], [8.268, 5.084, 4.872]], "Te": [[7.442, 6.406, 1.931], [13.384, 4.151, 1.855], [1.163, 4.737, 0.558], [1.245, 1.979, 11.404], [1.164, 9.625, 2.467], [1.135, 4.726, 10.963], [0.472, 8.01, 4.601], [2.526, 7.432, 13.121], [3.819, 2.246, 8.968], [3.164, 5.939, 2.802], [13.741, 4.333, 9.076], [3.627, 11.899, 4.044], [12.236, 3.365, 14.079], [2.662, 0.499, 0.811], [10.025, 5.621, 1.412], [9.361, 8.695, 13.421], [14.212, 13.73, 13.403]]}}, "run_times": ["melt and quench on a learned NEP in LAMMPS, and an anneal on PET-MAD-S 1.6, 6 runs (98 to 102 atoms): 1,063 to 1,152 s each on 4 vCPUs (AMD EPYC).", "r²SCAN+rVV10 relaxation in VASP, 6 runs (98 to 102 atoms): 468 to 2,117 s each on 16 vCPUs (AMD EPYC, Intel Xeon).", "r²SCAN response to a field in VASP, 3 runs (98 to 102 atoms): 1,544 to 5,396 s each on 16 vCPUs (AMD EPYC, Intel Xeon).", "r²SCAN+rVV10 force constants in VASP, 2 runs (98 to 102 atoms): 711 to 735 s each on 16 vCPUs (AMD EPYC, Intel Xeon).", "r²SCAN+rVV10 elastic constants in VASP, 5 runs (98 to 102 atoms): 819 to 1,299 s each on 16 vCPUs (AMD EPYC).", "HSE06 levels in VASP, 4 runs (98 to 102 atoms): 204 to 354 s each on 16 vCPUs (AMD EPYC).", "r²SCAN optical spectrum in VASP, 4 runs (98 to 102 atoms): 540 to 865 s each on 16 vCPUs (AMD EPYC, Intel Xeon).", "r²SCAN response to a field in VASP, with no result: 76 s on 16 vCPUs (Intel Xeon).", "r²SCAN+rVV10 force constants in VASP, with no result: 280 s on 16 vCPUs (AMD EPYC).", "r²SCAN+rVV10 elastic constants in VASP, with no result: 236 s on 16 vCPUs (Intel Xeon)."]}